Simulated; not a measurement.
{"formula": "Ti3Sn", "space_group": "Cmcm", "property": "vacancy", "of": {"defect": "Sn vacancy", "charge": 0}, "method": {"name": "r²SCAN supercell, relaxed in a fixed cell", "program": "dft", "known_error": "In 25 pure metals the vacancy's energy was 0.3 eV from the measured one on average and up to 1.1 eV off; no alloy or metallic compound was checked, and of magnetic compounds only two oxides, whose O vacancies were 0.3 and 0.9 eV too high."}, "notes": ["Those differ slightly, which adds to the error of any difference between the runs, and can by itself fail a check.", "The values leave out spin–orbit coupling.", "The remaining notes are on the crystal's structure and ground state.", "r²SCAN can give a metal moments that are too large, or that the real one lacks, and can choose the wrong order."], "caution": "The crystal's structure or ground state is in some doubt; see the notes after the results.", "values": {"formation_energy_with_its_atom_put_in_its_element_eV": null, "element_as": null, "change_of_net_moment_muB": null}, "structure": {"cell": {"a": 5.736, "b": 10.629, "c": 4.739}, "sites": [["Ti", "4c", 0, 0.1826, 0.25], ["Ti", "8g", 0.2365, 0.9283, 0.25], ["Sn", "4c", 0, 0.6667, 0.25]], "relaxed_in": "r²SCAN", "starting_structure": "a calculated one from the Materials Project"}, "ground_state": {"method": "r²SCAN", "program": "dft", "energy_above_hull_meV_per_atom": 5, "magnetic_order": "antiferromagnetic"}, "notes_on_the_results": {"notes": ["Its energy isn't settled. It changes the moments of atoms over 5.0 Å away by up to 0.3 μB, so the supercell has left the crystal's magnetic state. In a supercell of 64 atoms that repeats every 11.2 Å, the calculation gave 4.25 eV for the vacancy, against grey Sn (space group Fd-3m). The cell's net moment changed by 2.16 μB. A lone vacancy's energy in this crystal may be very different, so nothing here counts as a value. A learned potential (PET-OMat) gave DFT its first guess.", "The remaining notes are on the crystal's structure and ground state.", "The crystal lies 5 meV per atom above another structure of this formula, one built by analogy in space group Pm-3n.", "In its magnetic order, a distortion strains the crystal by up to 0.9% and shifts atoms by up to 0.08 Å, which is averaged out in the structure that is given."]}, "run_times": {"this_property": ["The learned potential PET-OMat, relaxations of a supercell with a vacancy (63 atoms, 1 defect position): 33 s on 16 vCPUs (AMD EPYC).", "r²SCAN relaxation in a fixed cell, 2 runs (63 atoms, 16 k-points, spin-polarised): 42 min (10 steps) and 50 min (11 steps) on 16 vCPUs (AMD EPYC).", "r²SCAN single point, 2 runs (16 atoms, spin-polarised): 37 s (64 k-points) and 45 s (500 k-points) on 16 vCPUs (AMD EPYC).", "r²SCAN single point (63 atoms, 5×5×5 k-mesh, spin-polarised): 8.2 min on 32 vCPUs (AMD EPYC).", "r²SCAN single point (63 atoms, 16 k-points, spin-polarised): 9.6 min on 16 vCPUs (AMD EPYC).", "r²SCAN relaxation in a fixed cell (64 atoms, 16 k-points, spin-polarised, 5 steps): 2.9 min on 16 vCPUs (AMD EPYC).", "Together these used 33 vCPU-hours.", "Its runs, timed or not, include those on the perfect crystal, but not any shared ones behind its element's energy."]}}